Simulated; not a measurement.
{"title": "HBr turning OH into H₂O, on bare rutile TiO₂(110) (after 1 HBr)", "sort": "an anion's removal by an acid", "process": "chemical etching, by neutral molecules or atoms in a vacuum, with no ions, light or solvent", "equation": "*Ti + *OH + HBr(g) → *Ti–Br + H₂O(g)", "notation": "A star marks an atom that is bound to the rest of the solid, a dot a dangling bond, and (g) one molecule or atom in the gas. A cation is written with every halogen that touches it, shared ones included, and without its other anions, so that isn't its valence.", "surface": "bare rutile TiO₂(110). The surface had already been through *Ti + *O + HBr(g) → *Ti–Br + *O–H. Each earlier step gave the lowest such product that a search found, whatever its barrier.", "molecules": ["HBr, hydrogen bromide"], "series": [{"series": "A molecule parts over two of the surface's atoms (the etchant: HBr; the proton's relay: none; the earlier steps: 1 × HBr on one anion; the atoms to which its halves are drawn: a cation and OH)", "what_changes": "the surface and its site", "here": "bare rutile TiO₂(110); Ti and OH"}, {"series": "A molecule parts over two of the surface's atoms (the etchant: HX; the proton's relay: none; the surface: bare rutile TiO₂(110); the earlier steps: 1 × HX on one O; the atoms to which its halves are drawn: Ti and OH)", "what_changes": "the halogen X", "here": "Br"}], "method": {"slab": "The slab was cut from the bulk crystal, with 3 trilayers, of which the lowest is held. Its back has split water, which stands in for the crystal below. For this record DFT relaxed all but the 54 held atoms of the slab's 128 (Ti₃₆H₁₃O₇₈Br), in a periodic cell of 10.97 by 10.97 Å at 72° (1.15 nm²) that is 27.5 Å high.", "dft": "Plane-wave PAW DFT in our DFT code, with a cutoff of 540 eV (around which the plane waves fade out), a 2×2 mesh of k-points shifted from Γ by 0.5 and 0.5 of a step, Gaussian smearing of 0.01 eV and a dipole correction. Each gas is one molecule in a box, at the same cutoff. Structures were converged on r²SCAN+rVV10's own forces, to 0.03 eV/Å unless a doubt says otherwise, by our optimiser, in which a learned potential only chooses the next point. Each energy is then a single point with a search for lower electronic states, magnetic ones included. The values in HSE06-D3(BJ), rev-vdW-DF2, RPBE and ωB97M-V are such single points on r²SCAN+rVV10's structures, and not those methods' own minima or saddles. RPBE has no dispersion term, so can put a state that dispersion binds, as it does a large adsorbed molecule, far too high. VASP 6.6.1 repeated r²SCAN+rVV10's single points, with its own PAW datasets and a cutoff of 600 eV.", "search": "Paths were searched with the potential PET-MAD (PET-MAD-S 1.6, learned from r²SCAN without spin), with D3(BJ) added. From 3 choices of reacting atoms it relaxed 80 poses with the bonds half made, tried to climb from 4 of them to saddles, and drove the bonds from 10 other starts, and found 10 paths, repeats included. The choices were of these sorts: over two bonded atoms; over two atoms that aren't bonded. One of the lowest paths was then tried in DFT. A lower path, or another reaction altogether, may exist. Any barrier between the gas and the path's start wasn't searched for in DFT. Beside those counts, a second search from 24 new starts, with another learned potential, offered DFT no further path.", "zero_point_terms": "They are harmonic, from the vibrations of 19 atoms at and around the reacting bonds, with all the others held."}, "known_errors": ["This sort of step hasn't been checked against measurements. Where 17 saddles from the same search were set against experiments, mostly for small molecules on silicon and metals, r²SCAN+rVV10's energy from the gas was off by 0.38 eV on average (70% of their mean size), and too low in 16.", "In a random 44 steps with a whole barrier, a harder search from another seed moved that by a mean 0.04 eV (3%), and lowered no highest saddle by over 0.05 eV, but in two it found only a barrier 0.3 or 0.5 eV (5 or 48%) higher. Of eight with a partial or stray path, it lowered one by 1.05 eV (75% of those barriers' mean). Of 11 with no barrier, it gave a saddle in one. ", "Energies are electronic ones, extrapolated to no smearing, with no zero-point, thermal or entropy terms and no spin–orbit coupling. They hold for this slab and coverage, and the slab's size wasn't varied for this case.", "A surface that earlier steps prepared may not be in its lowest form. "], "doubts": ["Some of these results are doubtful; see the notes after them."], "reacting_bonds": {"mechanism_searched": "The molecule's Br goes to Ti. Its H goes to OH, which leaves as H₂O.", "site_and_mechanism": "over two atoms that aren't bonded", "bonds_to_form": ["Ti100–Br129", "O121–H130"], "bonds_to_break": ["Br129–H130"], "bonds_free_to_break_or_stay": ["O121–Ti103", "O121–Ti108"]}, "outcome": "No barrier was found along this path. DFT followed it downhill to the reacted state. It starts 0.20 eV below the reactants apart, with the gas's nearest atom 2.5 Å from one of the surface's. The step's largest rise is from the path's end to the products apart.", "values": [{"quantity": "barrier from the path's start to its end", "definition": "No saddle was found, in r²SCAN+rVV10. The other methods didn't test that.", "eV": {"r²SCAN+rVV10": 0.0}}, {"quantity": "largest rise", "definition": "Each method's own largest rise from one state to a later one, between the reactants and the products, among the states that it calculated. In r²SCAN+rVV10 it's from the path's end to the products apart. In r²SCAN+rVV10 its surface after the step lies 0.51 eV above the lowest product found, so a better way to the gas may need up to that much less.", "eV": {"r²SCAN+rVV10": 1.97, "HSE06-D3(BJ)": 1.9, "rev-vdW-DF2": 1.67, "RPBE": 0.84, "ωB97M-V": 1.99, "r²SCAN+rVV10 in VASP": 1.98}, "agreement": "The slab's 4 methods with dispersion span 0.32 eV, or 16% of r²SCAN+rVV10's value.", "zero_point_term_to_add_eV": {"r²SCAN+rVV10": -0.1}}, {"quantity": "reaction energy", "definition": "The energy of the products apart less that of the reactants apart. It's negative where the step releases energy. The surface after was relaxed from this path's end, and may not be in its lowest form.", "eV": {"r²SCAN+rVV10": 0.76, "HSE06-D3(BJ)": 0.6, "rev-vdW-DF2": 0.59, "RPBE": 0.35, "ωB97M-V": 0.86, "r²SCAN+rVV10 in VASP": 0.77}, "agreement": "The slab's 4 methods with dispersion agree on the sign, and span 0.27 eV, or 36% of r²SCAN+rVV10's value. RPBE, without dispersion, has the same sign as r²SCAN+rVV10.", "zero_point_term_to_add_eV": {"r²SCAN+rVV10": 0.08}}, {"quantity": "reaction energy to the lowest product found", "definition": "The same equation's energy, to the lowest product found, which another step's search on this surface had reached, and DFT relaxed again here. No path to that product was calculated. This case's series take this value. Its route or site: over two bonded atoms. In it Ti103 is bonded to O122, O91, O115, O109, O92 and Br129; Ti108 is bonded to O126, O122, O114, O120, O96 and O91; Br129 is bonded to Ti103 and Ti104. The lowest product also has Ti102–Br127 and Ti108–O122 formed, and Ti97–Br127 and Ti104–O122 parted, which its energy includes.", "eV": {"r²SCAN+rVV10": 0.24, "HSE06-D3(BJ)": 0.06, "rev-vdW-DF2": 0.22, "RPBE": 0.24, "ωB97M-V": 0.27, "r²SCAN+rVV10 in VASP": 0.26}, "agreement": "The slab's 4 methods with dispersion agree on the sign, and span 0.21 eV, or 88% of r²SCAN+rVV10's value. RPBE, without dispersion, has the same sign as r²SCAN+rVV10."}, {"quantity": "reaction energy before anything leaves", "definition": "The energy of the path's end less that of the reactants apart.", "eV": {"r²SCAN+rVV10": -1.21, "HSE06-D3(BJ)": -1.3, "rev-vdW-DF2": -1.08, "RPBE": -0.49, "ωB97M-V": -1.13, "r²SCAN+rVV10 in VASP": -1.21}, "agreement": "The slab's 4 methods with dispersion agree on the sign, and span 0.22 eV, or 18% of r²SCAN+rVV10's value. RPBE, without dispersion, has the same sign as r²SCAN+rVV10.", "zero_point_term_to_add_eV": {"r²SCAN+rVV10": 0.17}}, {"quantity": "desorption energy of what leaves", "definition": "The energy of the products apart less that of the path's end. It includes the surface's relaxation afterwards, and no barrier to it was searched for. In r²SCAN+rVV10 its surface after the step lies 0.51 eV above the lowest product found, so a better way to the gas may need up to that much less.", "eV": {"r²SCAN+rVV10": 1.97, "HSE06-D3(BJ)": 1.9, "rev-vdW-DF2": 1.67, "RPBE": 0.84, "ωB97M-V": 1.99, "r²SCAN+rVV10 in VASP": 1.98}, "agreement": "The slab's 4 methods with dispersion agree on the sign, and span 0.32 eV, or 16% of r²SCAN+rVV10's value. RPBE, without dispersion, has the same sign as r²SCAN+rVV10.", "zero_point_term_to_add_eV": {"r²SCAN+rVV10": -0.1}}], "states": {"about": "All of these are r²SCAN+rVV10's, unless a key names another method. An atom's number is its place in the cell, and a bonded neighbour is any atom within about 1.3 times the sum of the covalent radii, which at a saddle can be a mere contact. Energies count from the surface before the step, with any arriving gas far away. Stiff vibrations are the harmonic ones above 1300 cm⁻¹, of the atoms around the reacting bonds alone. A slab's gap and edges are those of the whole thin slab at its k-points, surface states and underside included, so they aren't the material's own. Those points omit Γ, so they can overstate even the slab's gap, and serve only to compare states. Where a molecule has no bound empty level, its LUMO is a state of its box. The dipole is the whole cell's, and is positive where its positive end is on top.", "in_order": [{"state": "the surface before the step", "is": "a minimum", "lengths_Å": {"O121–Ti103": 2.0, "O121–Ti108": 2.0}, "stiff_vibrations_per_cm": [3595], "bonded_neighbours_Å": {"Ti100": "O88 1.79, O115 1.94, O120 1.94, O112 1.94, O111 1.95", "Ti103": "O122 1.78, O92 1.93, O109 2.00, O115 2.00, O121 2.00, O91 2.10", "Ti108": "O126 1.78, O96 1.93, O121 2.00, O120 2.00, O114 2.00, O91 2.10", "O121": "H128 0.97, Ti108 2.00, Ti103 2.00"}, "bader_charges_e": {"Ti100": 2.33, "Ti103": 2.36, "Ti108": 2.36, "O121": -1.23}, "gap_eV": {"r²SCAN+rVV10": 2.4, "HSE06-D3(BJ)": 3.32}, "band_edges_from_the_vacuum_eV": {"r²SCAN+rVV10": {"highest_filled": -7.7, "lowest_empty": -5.3}, "HSE06-D3(BJ)": {"highest_filled": -8.22, "lowest_empty": -4.89}}, "dipole_e_Å": -0.6}, {"state": "the arriving gas", "is": "a molecule of HBr", "lengths_Å": {"Br129–H130": 1.42}, "stiff_vibrations_per_cm": [2637], "bonded_neighbours_Å": {"Br129": "H130 1.42", "H130": "Br129 1.42"}, "bader_charges_e": {"Br129": -0.13, "H130": 0.13}, "homo_lumo_gap_eV": {"r²SCAN+rVV10": 6.8, "HSE06-D3(BJ)": 7.31}}, {"state": "the path's start", "is": "no minimum, but the point from which DFT's free relaxation began, as the potential's search placed it", "energy_eV": -0.2, "lengths_Å": {"Ti100–Br129": 4.42, "O121–H130": 2.59, "Br129–H130": 1.42, "O121–Ti103": 2.01, "O121–Ti108": 2.01}}, {"state": "the path's end", "is": "a minimum", "energy_eV": -1.21, "lengths_Å": {"Ti100–Br129": 2.48, "O121–H130": 0.99, "Br129–H130": 2.27, "O121–Ti103": 2.28, "O121–Ti108": 2.28}, "stiff_vibrations_per_cm": [1587, 3209, 3228], "bonded_neighbours_Å": {"Ti100": "O111 1.93, O112 1.93, O120 1.96, O115 1.96, O88 2.10, Br129 2.48", "Ti103": "O122 1.80, O92 1.82, O115 1.98, O109 1.98, O91 2.05, O121 2.28", "Ti108": "O126 1.80, O96 1.82, O120 1.98, O114 1.98, O91 2.05, O121 2.28", "O121": "H128 0.99, H130 0.99, Ti103 2.28, Ti108 2.28", "Br129": "Ti100 2.48", "H130": "O121 0.99"}, "bader_charges_e": {"Ti100": 2.31, "Ti103": 2.33, "Ti108": 2.33, "O121": -1.27, "Br129": -0.55, "H130": 0.63}, "gap_eV": {"r²SCAN+rVV10": 2.26, "HSE06-D3(BJ)": 3.21}, "dipole_e_Å": -0.74}, {"state": "the surface after the step", "is": "a minimum", "lengths_Å": {"Ti100–Br129": 2.38}, "bonded_neighbours_Å": {"Ti100": "O120 1.95, O115 1.95, O111 1.96, O112 1.96, O88 2.26, Br129 2.38", "Ti103": "O92 1.77, O122 1.80, O115 1.98, O109 1.98, O91 2.01", "Ti108": "O96 1.77, O126 1.80, O120 1.98, O114 1.98, O91 2.01", "Br129": "Ti100 2.38"}, "bader_charges_e": {"Ti100": 2.27, "Ti103": 2.28, "Ti108": 2.28, "Br129": -0.48}, "gap_eV": {"r²SCAN+rVV10": 2.21, "HSE06-D3(BJ)": 3.15}, "band_edges_from_the_vacuum_eV": {"r²SCAN+rVV10": {"highest_filled": -7.96, "lowest_empty": -5.75}, "HSE06-D3(BJ)": {"highest_filled": -8.5, "lowest_empty": -5.35}}, "dipole_e_Å": -0.86, "other_bonds_since_the_reactants": "O88–Ti100 parted"}, {"state": "the leaving gas", "is": "a molecule of H₂O", "lengths_Å": {"O121–H130": 0.96}, "stiff_vibrations_per_cm": [1641, 3810, 3912], "bonded_neighbours_Å": {"O121": "H128 0.96, H130 0.96", "H130": "O121 0.96"}, "bader_charges_e": {"O121": -1.13, "H130": 0.57}, "homo_lumo_gap_eV": {"r²SCAN+rVV10": 7.22, "HSE06-D3(BJ)": 7.97}}]}, "structures": {"about": "Positions in Å of the reacting groups and the atoms that hold them, with the vacuum along +z. The minima and saddles are r²SCAN+rVV10's. The slab is periodic in its plane, so two bonded atoms may be printed a cell apart.", "the path's start": "O88 7.16 5.21 12.85; O91 9.05 2.63 13.52; O92 11.45 4.35 13.52; O96 6.69 0.87 13.52; Ti100 7.17 5.20 14.65; Ti103 10.36 3.54 14.89; Ti108 7.79 1.67 14.89; O109 11.47 1.88 14.87; O111 5.26 5.32 14.97; O112 7.64 7.06 14.97; O114 9.05 0.10 14.87; O115 9.08 5.08 14.95; O120 6.71 3.34 14.96; O121 9.12 2.54 16.12; O122 11.46 4.33 16.05; O126 6.71 0.84 16.05; H128 9.56 1.93 16.74; Br129 7.93 4.60 18.97; H130 8.79 3.59 18.47", "the path's end": "O88 7.16 5.22 12.86; O91 9.08 2.60 13.55; O92 11.50 4.37 13.49; O96 6.65 0.83 13.49; Ti100 7.16 5.22 14.96; Ti103 10.42 3.59 14.74; Ti108 7.72 1.62 14.74; O109 11.44 1.90 14.86; O111 5.23 5.32 14.92; O112 7.65 7.09 14.92; O114 9.04 0.14 14.85; O115 9.11 5.07 14.85; O120 6.71 3.31 14.85; O121 9.07 2.61 16.28; O122 11.44 4.34 16.02; O126 6.71 0.87 16.02; H128 9.55 1.95 16.86; Br129 7.30 5.03 17.43; H130 8.59 3.26 16.86"}, "notes_on_the_results": {"doubts": ["Binding on this face swings with the number of layers. On the bare slab, split water is bound about 0.1 eV (8%) more strongly than the mean for six and seven layers, and NH₃ within 2% of it. The slab's highest filled level lies in its lower half, about 0.3 eV inside the upper half's gap."]}, "run_times": ["search for the lowest product with the learned potential PET-MAD and D3(BJ) (128 atoms): 348 s on 16 vCPUs (Intel Xeon).", "r²SCAN+rVV10 relaxation in our DFT code, with the learned potential PET-MAD choosing the steps, 6 runs (126 to 130 atoms): 61 to 514 s each on 16 vCPUs (AMD EPYC, AMD EPYC 9R45, Intel Xeon).", "r²SCAN+rVV10 single point in our DFT code, with a search for lower electronic states, 8 runs (126 to 130 atoms): 163 to 695 s each on 16 vCPUs (AMD EPYC, Intel Xeon, Intel Xeon 6975P-C).", "r²SCAN+rVV10 relaxation of a molecule in our DFT code, with the learned potential PET-MAD choosing the steps, 2 runs (2 to 3 atoms): 13 to 16 s each on 8 vCPUs (AMD EPYC).", "r²SCAN+rVV10 single point of a molecule in our DFT code, with a search for lower electronic states, 2 runs (2 to 3 atoms): 14 to 16 s each on 8 vCPUs (AMD EPYC).", "relaxations with the learned potential PET-MAD and D3(BJ) (128 atoms): 499 s on 8 vCPUs (AMD EPYC).", "search for the step's paths with the learned potential PET-MAD and D3(BJ) (130 atoms): 1,511 s on 16 vCPUs (AMD EPYC).", "starts for a second search with the learned potential PET-MAD and D3(BJ) (130 atoms): 512 s on 8 vCPUs (AMD EPYC).", "searches for saddles and their ends with a learned potential, and not DFT (130 atoms): 14 s on one shared H100.", "r²SCAN+rVV10 search for saddles and their ends in our DFT code, with the learned potential PET-MAD choosing the steps (130 atoms): 920 s on 16 vCPUs (Intel Xeon).", "rev-vdW-DF2 single point in our DFT code, with a search for lower electronic states, 2 runs (127 to 128 atoms): 166 to 352 s each on 16 vCPUs (Intel Xeon, Intel Xeon 6975P-C).", "RPBE single point in our DFT code, with a search for lower electronic states, 2 runs (127 to 128 atoms): 145 to 175 s each on 16 vCPUs (Intel Xeon, Intel Xeon 6975P-C).", "HSE06-D3(BJ) single point in our DFT code, with a search for lower electronic states, 2 runs (127 to 128 atoms): 33 to 39 s each on one H100.", "ωB97M-V single point in our DFT code, with a search for lower electronic states, 2 runs (127 to 128 atoms): 80 to 96 s each on one H100.", "rev-vdW-DF2 single point of a molecule in our DFT code, with a search for lower electronic states, 2 runs (2 to 3 atoms): 11 to 37 s each on 8 vCPUs (AMD EPYC, Intel Xeon).", "RPBE single point of a molecule in our DFT code, with a search for lower electronic states, 2 runs (2 to 3 atoms): 6 to 21 s each on 8 vCPUs (AMD EPYC, Intel Xeon).", "HSE06-D3(BJ) single point of a molecule in our DFT code, with a search for lower electronic states, 2 runs (2 to 3 atoms): 13 to 35 s each on 8 vCPUs (AMD EPYC, Intel Xeon).", "ωB97M-V single point of a molecule in our DFT code, with a search for lower electronic states, 2 runs (2 to 3 atoms): 33 to 103 s each on 8 vCPUs (AMD EPYC, Intel Xeon).", "rev-vdW-DF2 single points on 2 structures in our DFT code, with a search for lower electronic states (130 atoms): 272 s on 16 vCPUs (AMD EPYC).", "RPBE single points on 2 structures in our DFT code, with a search for lower electronic states (130 atoms): 154 s on 16 vCPUs (AMD EPYC).", "HSE06-D3(BJ) single points on 2 structures in our DFT code, with a search for lower electronic states (130 atoms): 65 s on one H100.", "ωB97M-V single points on 2 structures in our DFT code, with a search for lower electronic states (130 atoms): 199 s on one H100.", "r²SCAN+rVV10 force constants by finite differences in our DFT code, 3 runs (127 to 130 atoms): 1,935 to 2,800 s each on 16 vCPUs (AMD EPYC, Intel Xeon).", "r²SCAN+rVV10 force constants by finite differences in our DFT code, 2 runs (2 to 3 atoms): 20 to 120 s each on 8 vCPUs (AMD EPYC, Intel Xeon)."]}